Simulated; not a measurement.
{"formula": "Ga2Te2Se", "space_group": "Cc", "property": "electronic permittivity and Born charges", "method": {"name": "HSE06 perturbation theory, with the ions held, on the structure from r²SCAN+rVV10", "program": "dft", "known_error": "In our tests of HSE06 on 19 crystals without moments, the electronic permittivity was typically 2% from the measured one, and at worst 35% too low."}, "notes": ["The structure's stability wasn't tested in HSE06.", "The values leave out spin–orbit coupling.", "The remaining notes are on the crystal's structure and ground state.", "Without spin–orbit coupling, a narrow gap in r²SCAN+rVV10 of a compound of Sb, Te, Hg or Tl can be too wide as well as too narrow."], "caution": "Some of these results are doubtful; see the notes after them.", "values": {"electronic_permittivity": null, "refractive_index": null, "principal_refractive_indices": null, "birefringence": null, "reflectance_below_the_gap": null, "electronic_polarisability_Å3_per_formula_unit": null, "electronic_permittivity_tensor": null, "born_charges_e": null}, "structure": {"cell": {"a": 12.319, "b": 7.003, "c": 7.669, "beta": 119.77}, "sites": [["Ga", "4a", 0, 0.078, 0], ["Ga", "4a", 0.1539, 0.4163, 0.4777], ["Te", "4a", 0.2122, 0.0864, 0.6356], ["Te", "4a", 0.3609, 0.3778, 0.1048], ["Se", "4a", 0.0268, 0.4186, 0.1053]], "relaxed_in": "r²SCAN+rVV10", "starting_structure": "a calculated one from the Open Quantum Materials Database"}, "ground_state": {"method": "r²SCAN+rVV10", "program": "dft", "energy_above_hull_meV_per_atom": 35, "magnetic_order": "none"}, "notes_on_the_results": {"notes": ["The numbers that follow are only as calculated, and are too unsure to count as results. The response to a field didn't converge with the k-points of our usual mesh, and no finer one was run. The DFT code puts the error of ε∞ at 0.7.", "Electronic permittivity ε∞, with the ions held: 8.73 along b, and from 8.12 to 9.13 in the plane of a and c, with a mean of 8.66. Well below the gap and above the vibrations, the mean gives a refractive index of 2.943, and the birefringence is 0.172.", "Born charges in e, as means over directions: Ga1 +2.60 (principal values +2.40, +2.56 and +2.84), Ga2 +2.64 (principal values +2.35, +2.55 and +3.02), Te1 −1.53 (principal values −2.36, −1.36 and −0.86), Te2 −1.45 (principal values −2.16, −1.97 and −0.22), Se −2.26 (principal values −3.02, −2.65 and −1.09).", "Where the gap without exact exchange is narrow or closed, as it is here, HSE06's electronic permittivity can be far off.", "The remaining notes are on the crystal's structure and ground state.", "Another structure of this formula, one from OQMD in space group Cc too but with its atoms arranged differently, lies 20 meV per atom below the crystal."]}, "run_times": {"this_property": ["HSE06 single point (10 atoms, 3×3×3 k-mesh): 25 s on 16 vCPUs (Intel Xeon).", "HSE06 DFPT permittivity and Born charges with their ground state (10 atoms, 3×3×3 k-mesh, 6×6×6 k-mesh for the field's response in a reduced basis, 2×2×2 k-mesh for the exact exchange in that response): 26 min on 32 vCPUs (Intel Xeon).", "Together these used 14 vCPU-hours."]}}